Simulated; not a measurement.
{"material": "Ir(001) on C(001) (diamond structure)", "family": "metal films on covalent crystals", "design": {"metal": "Ir(001)", "substrate": "diamond(001)"}, "interface": "Ir(001) on C(001) (diamond structure)", "metal_structure": "fcc", "model": "A clean film on a clean face, at 0 K. It is strained to a common cell with at least six of its atoms to a layer, and never to a smaller one or a multiple of that, even where the two lattices match, so it usually meets the face at many different sites. The work of adhesion is the work to part them, or twice the metal's surface energy if that is less. The contact angle follows from it by the Young–Dupré equation.", "method": "r²SCAN+rVV10 with PAW at 450 eV, in the DFT code. The learned potential PET-MAD searched for the face's reconstruction and the film's placing, and DFT relaxed the lowest that it found, with the ceramic's lower half held and the film's outer layers rigid. There is no dipole correction. Each material's crystal and surface energy, and an insulator's band edges, were calculated once beforehand, and aren't among this design's timed runs.", "check_against_measurements": {"summary": "This method failed its check. The work of adhesion was compared with published wetting, mostly read at second hand. Nearly all is of liquid drops, whose works were divided by 0.78, the median ratio of the liquids' measured tensions to the calculated surface energies. On 27 pairs, changes were 0.65 J/m² off, where 0.45 was allowed and predicting none gives 0.61, and the values were 0.7 J/m² too high on average, perhaps because the measured faces were oxidised. Changes of metal on one crystal were 0.44 off, against 0.70, and changes of crystal 0.92, against 0.36. The angle was not scored, and the height and the barrier are unchecked. Only six of the listed crystals were compared, and no film of Sb, Bi or a compound.", "properties": {}}, "known_limit": "The work to part is the strained film's, while the metal's surface energy is the unstrained one. The contact angle, the cap on the work of adhesion and any interface energy therefore mix the two, and may be biased where the strain changes the film's area by over 5%, as it does in this cell. The size of that bias wasn't calculated.", "work_of_adhesion_J_per_m2": 4.39, "work_to_part_J_per_m2": 4.39, "work_to_part_before_sides_relax_J_per_m2": 6.14, "work_to_part_by_PET_MAD_J_per_m2": 3.15, "given_back_as_sides_relax_J_per_m2": {"film": 0.38, "ceramic": 1.37}, "contact_angle_degrees": 76, "metal_surface_energy_J_per_m2": 3.55, "ceramic_surface_energy_mean_of_both_faces_J_per_m2": 5.57, "first_layer_above_highest_ceramic_atom_angstrom": 1.85, "first_layer_to_nearest_ceramic_atom": {"Ir–C": {"least_angstrom": 2.06, "mean_angstrom": 2.11, "film_atoms": 8, "film_atoms_near_the_least": 8, "near_means_within_angstrom": 0.35}}, "in_the_top_angstrom_of_a_cell_of_the_bare_face": "4 C", "area_angstrom2": 63.3, "film_principal_strains": [0.0375, 0.0375], "angle_as_laid_between_film_shortest_in_plane_bond_and_face_shortest_repeat_degrees": 26.6, "k_mesh": [5, 2, 1], "electron_barrier_with_HSE06_edges_eV": 4.44, "ceramic_HSE06_gap_on_its_mesh_eV": 5.34, "barrier_range_over_the_middle_atoms_eV": 0.4, "barrier_definition": "The bulk's HSE06 conduction edge, lined up on the electrostatic potential at the slab's middle atoms, less the slab's r²SCAN+rVV10 Fermi level. The range is the span of those atoms' line-ups. That span is between single sites of a thin, relaxed slab, and isn't the mean's error. In 173 test designs the innermost atoms alone moved the mean by at most about 0.25 eV.", "bulk_HSE06_and_r2SCAN_edges_seconds_on_16_CPUs": 7, "structure_relaxed_by_PET_MAD": {"cell_angstrom": [[5.032, 2.516, 0.0], [-5.032, 10.064, 0.0], [0.0, 0.0, 26.326]], "elements": ["C", "C", "C", "C", "C", "C", "C", "C", "C", "C", "C", "C", "C", "C", "C", "C", "C", "C", "C", "C", "C", "C", "C", "C", "C", "C", "C", "C", "C", "C", "C", "C", "C", "C", "C", "C", "C", "C", "C", "C", "C", "C", "C", "C", "C", "C", "C", "C", "C", "C", "C", "C", "C", "C", "C", "C", "C", "C", "C", "C", "C", "C", "C", "C", "C", "C", "C", "C", "C", "C", "C", "C", "C", "C", "C", "C", "C", "C", "C", "C", "C", "C", "C", "C", "C", "C", "C", "C", "C", "C", "C", "C", "C", "C", "C", "C", "C", "C", "C", "C", "Ir", "Ir", "Ir", "Ir", "Ir", "Ir", "Ir", "Ir", "Ir", "Ir", "Ir", "Ir", "Ir", "Ir", "Ir", "Ir", "Ir", "Ir", "Ir", "Ir", "Ir", "Ir", "Ir", "Ir", "Ir", "Ir", "Ir", "Ir", "Ir", "Ir", "Ir", "Ir"], "positions_angstrom": [[0.687, 1.26, 5.5], [0.687, 3.776, 5.5], [0.687, 6.292, 5.5], [0.687, 8.807, 5.5], [-4.344, 8.807, 5.5], [-0.688, 11.323, 5.5], [4.344, 3.776, 5.5], [-0.688, 3.776, 5.5], [-0.688, 6.292, 5.5], [-0.688, 8.808, 5.5], [-3.866, 10.065, 6.179], [1.165, 2.517, 6.179], [1.165, 5.033, 6.179], [1.165, 7.549, 6.179], [1.165, 10.065, 6.179], [-1.166, 10.065, 6.179], [3.866, 2.518, 6.179], [-1.166, 2.518, 6.179], [-1.166, 5.034, 6.179], [-1.166, 7.549, 6.179], [-0.0, 0.001, 7.237], [-0.0, 2.517, 7.237], [-0.0, 5.033, 7.237], [-0.0, 7.549, 7.237], [-0.0, 10.065, 7.237], [-2.516, 10.065, 6.983], [2.516, 2.517, 6.983], [2.516, 5.033, 6.983], [-2.516, 5.033, 6.983], [-2.516, 7.549, 6.983], [2.516, 1.259, 7.928], [2.516, 3.775, 7.928], [2.516, 6.291, 7.928], [-2.516, 6.291, 7.928], [-2.516, 8.806, 7.928], [-0.0, 1.259, 8.072], [-0.0, 3.775, 8.072], [-0.0, 6.291, 8.072], [-0.0, 8.807, 8.072], [-0.0, 11.323, 8.072], [1.258, 1.258, 8.896], [1.258, 3.774, 8.896], [1.258, 6.29, 8.896], [1.258, 8.806, 8.896], [-3.774, 8.806, 8.896], [-1.258, 11.322, 8.896], [3.774, 3.774, 8.896], [-1.258, 3.774, 8.896], [-1.258, 6.29, 8.896], [-1.258, 8.806, 8.896], [-3.752, 10.066, 9.786], [1.277, 2.514, 9.789], [1.279, 5.034, 9.785], [1.282, 7.546, 9.779], [-3.749, 7.548, 9.785], [-1.278, 10.065, 9.789], [3.751, 2.514, 9.786], [-1.284, 2.516, 9.785], [-1.283, 5.034, 9.779], [-1.28, 7.546, 9.785], [-0.001, 0.001, 10.625], [-0.01, 2.518, 10.626], [-0.006, 5.037, 10.614], [0.005, 7.544, 10.614], [0.009, 10.062, 10.626], [-2.518, 10.068, 10.734], [2.518, 2.512, 10.734], [2.515, 5.033, 10.734], [-2.516, 5.032, 10.722], [-2.516, 7.547, 10.734], [2.516, 1.258, 11.671], [2.51, 3.764, 11.655], [2.513, 6.306, 11.655], [-2.515, 6.275, 11.655], [-2.511, 8.815, 11.656], [0.011, 11.325, 11.476], [-0.012, 1.256, 11.476], [-0.014, 3.791, 11.462], [-0.001, 6.291, 11.468], [0.012, 8.79, 11.462], [1.155, 1.267, 12.484], [1.161, 3.776, 12.446], [1.169, 6.286, 12.462], [1.181, 8.78, 12.478], [-3.844, 8.817, 12.491], [-1.157, 11.314, 12.484], [3.842, 3.763, 12.491], [-1.184, 3.799, 12.479], [-1.17, 6.295, 12.464], [-1.164, 8.804, 12.446], [-4.229, 10.085, 13.292], [0.73, 2.541, 13.231], [0.886, 5.018, 13.264], [0.777, 7.516, 13.299], [0.824, 10.044, 13.242], [-0.733, 10.039, 13.23], [4.228, 2.495, 13.292], [-0.833, 2.536, 13.244], [-0.779, 5.063, 13.3], [-0.887, 7.561, 13.266], [-2.23, 8.006, 15.004], [-1.23, 5.51, 15.262], [0.052, 2.985, 15.176], [-3.746, 10.549, 15.26], [-0.027, 9.594, 15.174], [1.249, 7.071, 15.257], [2.256, 4.577, 14.993], [-1.268, 12.091, 15.263], [-1.873, 10.07, 17.043], [-0.62, 7.609, 17.036], [0.64, 4.967, 17.035], [1.888, 2.503, 17.045], [-4.36, 8.797, 17.073], [-3.112, 6.347, 17.029], [-1.906, 3.714, 17.032], [-0.656, 1.264, 17.073], [-2.508, 8.176, 18.909], [-1.25, 5.66, 18.909], [0.008, 3.144, 18.909], [-3.766, 10.692, 18.909], [0.008, 9.434, 18.909], [1.266, 6.918, 18.909], [2.524, 4.402, 18.909], [-1.25, 11.95, 18.909], [-1.879, 10.063, 20.826], [-0.621, 7.547, 20.826], [0.637, 5.031, 20.826], [1.894, 2.515, 20.826], [-4.395, 8.805, 20.826], [-3.137, 6.289, 20.826], [-1.879, 3.773, 20.826], [-0.621, 1.257, 20.826]]}, "structure_relaxed_by_DFT": {"cell_angstrom": [[5.032, 2.516, 0.0], [-5.032, 10.064, 0.0], [0.0, 0.0, 26.326]], "elements": ["C", "C", "C", "C", "C", "C", "C", "C", "C", "C", "C", "C", "C", "C", "C", "C", "C", "C", "C", "C", "C", "C", "C", "C", "C", "C", "C", "C", "C", "C", "C", "C", "C", "C", "C", "C", "C", "C", "C", "C", "C", "C", "C", "C", "C", "C", "C", "C", "C", "C", "C", "C", "C", "C", "C", "C", "C", "C", "C", "C", "C", "C", "C", "C", "C", "C", "C", "C", "C", "C", "C", "C", "C", "C", "C", "C", "C", "C", "C", "C", "C", "C", "C", "C", "C", "C", "C", "C", "C", "C", "C", "C", "C", "C", "C", "C", "C", "C", "C", "C", "Ir", "Ir", "Ir", "Ir", "Ir", "Ir", "Ir", "Ir", "Ir", "Ir", "Ir", "Ir", "Ir", "Ir", "Ir", "Ir", "Ir", "Ir", "Ir", "Ir", "Ir", "Ir", "Ir", "Ir", "Ir", "Ir", "Ir", "Ir", "Ir", "Ir", "Ir", "Ir"], "positions_angstrom": [[0.687, 1.26, 5.5], [0.687, 3.776, 5.5], [0.687, 6.292, 5.5], [0.687, 8.807, 5.5], [-4.344, 8.807, 5.5], [-0.688, 11.323, 5.5], [4.344, 3.776, 5.5], [-0.688, 3.776, 5.5], [-0.688, 6.292, 5.5], [-0.688, 8.808, 5.5], [-3.866, 10.065, 6.179], [1.165, 2.517, 6.179], [1.165, 5.033, 6.179], [1.165, 7.549, 6.179], [1.165, 10.065, 6.179], [-1.166, 10.065, 6.179], [3.866, 2.518, 6.179], [-1.166, 2.518, 6.179], [-1.166, 5.034, 6.179], [-1.166, 7.549, 6.179], [-0.0, 0.001, 7.237], [-0.0, 2.517, 7.237], [-0.0, 5.033, 7.237], [-0.0, 7.549, 7.237], [-0.0, 10.065, 7.237], [-2.516, 10.065, 6.983], [2.516, 2.517, 6.983], [2.516, 5.033, 6.983], [-2.516, 5.033, 6.983], [-2.516, 7.549, 6.983], [2.516, 1.259, 7.928], [2.516, 3.775, 7.928], [2.516, 6.291, 7.928], [-2.516, 6.291, 7.928], [-2.516, 8.806, 7.928], [-0.0, 1.259, 8.072], [-0.0, 3.775, 8.072], [-0.0, 6.291, 8.072], [-0.0, 8.807, 8.072], [-0.0, 11.323, 8.072], [1.258, 1.258, 8.896], [1.258, 3.774, 8.896], [1.258, 6.29, 8.896], [1.258, 8.806, 8.896], [-3.774, 8.806, 8.896], [-1.258, 11.322, 8.896], [3.774, 3.774, 8.896], [-1.258, 3.774, 8.896], [-1.258, 6.29, 8.896], [-1.258, 8.806, 8.896], [-3.751, 10.066, 9.785], [1.278, 2.514, 9.788], [1.28, 5.033, 9.785], [1.283, 7.547, 9.779], [-3.747, 7.548, 9.785], [-1.278, 10.065, 9.788], [3.751, 2.514, 9.785], [-1.285, 2.516, 9.785], [-1.283, 5.033, 9.779], [-1.28, 7.547, 9.785], [0.0, 0.0, 10.622], [-0.01, 2.518, 10.624], [-0.005, 5.037, 10.615], [0.005, 7.543, 10.615], [0.01, 10.062, 10.624], [-2.518, 10.068, 10.734], [2.518, 2.512, 10.734], [2.515, 5.033, 10.736], [-2.516, 5.032, 10.724], [-2.515, 7.547, 10.736], [2.516, 1.258, 11.673], [2.509, 3.761, 11.656], [2.513, 6.307, 11.659], [-2.513, 6.273, 11.659], [-2.509, 8.819, 11.656], [0.013, 11.323, 11.474], [-0.012, 1.257, 11.474], [-0.016, 3.789, 11.464], [0.0, 6.29, 11.467], [0.016, 8.791, 11.464], [1.159, 1.266, 12.482], [1.165, 3.772, 12.445], [1.174, 6.286, 12.461], [1.186, 8.777, 12.481], [-3.839, 8.82, 12.488], [-1.159, 11.314, 12.482], [3.839, 3.76, 12.488], [-1.186, 3.802, 12.481], [-1.174, 6.294, 12.461], [-1.165, 8.808, 12.445], [-4.228, 10.084, 13.282], [0.724, 2.538, 13.242], [0.9, 5.018, 13.264], [0.778, 7.518, 13.303], [0.845, 10.044, 13.251], [-0.724, 10.042, 13.243], [4.228, 2.496, 13.282], [-0.845, 2.536, 13.251], [-0.778, 5.062, 13.303], [-0.9, 7.562, 13.264], [-2.276, 8.003, 14.958], [-1.24, 5.532, 15.252], [0.056, 3.026, 15.162], [-3.768, 10.577, 15.234], [-0.056, 9.552, 15.162], [1.242, 7.047, 15.252], [2.277, 4.575, 14.958], [-1.262, 12.066, 15.234], [-1.897, 10.052, 16.996], [-0.649, 7.612, 16.979], [0.652, 4.968, 16.98], [1.898, 2.527, 16.996], [-4.375, 8.798, 17.009], [-3.109, 6.336, 16.985], [-1.921, 3.727, 16.985], [-0.655, 1.266, 17.01], [-2.515, 8.177, 18.852], [-1.257, 5.661, 18.852], [0.001, 3.145, 18.852], [-3.773, 10.692, 18.852], [0.001, 9.434, 18.852], [1.259, 6.918, 18.852], [2.517, 4.403, 18.852], [-1.257, 11.95, 18.852], [-1.886, 10.063, 20.769], [-0.628, 7.548, 20.769], [0.63, 5.032, 20.769], [1.888, 2.516, 20.769], [-4.402, 8.805, 20.769], [-3.144, 6.29, 20.769], [-1.886, 3.774, 20.769], [-0.628, 1.258, 20.769]]}, "run_times": ["search of a film's placings with PET-MAD (132 atoms): 84 s on 16 vCPUs (Intel Xeon).", "r²SCAN+rVV10 relaxation of a slab, 5 runs (32 to 132 atoms): 43 to 535 s each on 16 vCPUs (Intel Xeon).", "r²SCAN+rVV10 levels of a slab (132 atoms): 116 s on 16 vCPUs (Intel Xeon)."]}